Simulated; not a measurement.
{"formula": "Cs2NaCrH6", "space_group": "P-3m1", "property": "Bader charges", "method": {"name": "r²SCAN, with Bader's analysis of the density", "program": "our DFT code", "known_error": "In our tests on over 100 crystals, our DFT code's and VASP's mean charges of an element differed by 0.01 e in the median, and by about 0.3 e at most, in perchlorates, where our DFT code's match a calculation with all the electrons."}, "notes": ["A Bader charge is not an oxidation state: in a salt it's usually smaller, and in an alloy it also counts how the atoms share the space.", "Our own script averages the atoms' charges, and gives any maximum of the density on a bond between two like atoms of a non-metal or metalloid to those atoms.", "The remaining notes are on the crystal's structure and ground state.", "r²SCAN can choose the wrong magnetic order, or give one to a crystal that really has none."], "caution": "The crystal's structure or ground state is in some doubt; see the notes after the results.", "values": {"mean_charges_e": {"Cs": 0.81, "Na": 0.83, "Cr": 1.23, "H": -0.61}, "mean_basin_volumes_Å3": {"Cs": 42.0, "Na": 10.1, "Cr": 11.2, "H": 14.6}}, "structure": {"cell": {"a": 6.353, "c": 5.611}, "sites": [["Cs", "2d", "1/3", "2/3", 0.2923], ["Na", "1a", 0, 0, 0], ["Cr", "1b", 0, 0, 0.5], ["H", "6i", 0.1294, 0.8706, 0.6837]], "relaxed_in": "r²SCAN", "starting_structure": "a calculated one from the Alexandria database"}, "ground_state": {"method": "r²SCAN", "program": "our DFT code", "energy_above_hull_meV_per_atom": 0, "magnetic_order": "antiferromagnetic"}, "notes_on_the_results": {"notes": ["The remaining notes are on the crystal's structure and ground state.", "Without a U, the gap in r²SCAN of a compound with moments on an open d shell can be several times too narrow."]}, "run_times": {"this_property": ["Our DFT code, r²SCAN single point with Bader charges (20 atoms, 144 k-points, spin-polarised): 42 s on 16 vCPUs (Intel Xeon)."]}}